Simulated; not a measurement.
{"formula": "BiTaO4", "space_group": "Pnna", "property": "an insulator's gap by self-consistent GW, with excitons in the screening", "method": {"name": "QSGW with the vertex, starting from the crystal as relaxed in r²SCAN", "program": "VASP 6.6.1; our DFT code", "as_run": ["QSGW with the vertex, by VASP on top of our DFT code's G₀W₀, on the structure that r²SCAN relaxed in our DFT code, without spin–orbit coupling or phonons. Starting from HSE06, the levels and orbitals are iterated in both G and the screening, first plainly and then with the attraction between electrons and holes in the screening."], "by_quantity": ["band gap, least direct gap: QSGW with the vertex"], "in_general": "Quasiparticle self-consistent GW, with a vertex that adds the attraction between electrons and holes to its screening, and so removes most of plain QSGW's excess. A like method missed measured gaps by 0.3 eV on average over 101 crystals (Großmann and colleagues, 2025). Spin–orbit coupling and phonons, which both narrow gaps, are left out. Our DFT code calculates the first step and VASP the further cycles. Our own scripts extrapolate the first step in plane waves and k-points, add the cycles' change, corrected for their coarse mesh, and interpolate onto denser bands.", "caveats": ["The vertex's step is from 4 k-points, with 68 filled bands and 36 empty ones. The numerical error is about ±0.32 eV, its largest part from the vertex's bands and cycles."]}, "notes": ["QSGW with the vertex, by VASP on top of our DFT code's G₀W₀, on the structure that r²SCAN relaxed in our DFT code, without spin–orbit coupling or phonons. Starting from HSE06, the levels and orbitals are iterated in both G and the screening, first plainly and then with the attraction between electrons and holes in the screening.", "The attraction between electrons and holes makes the electrons screen more strongly, and that is what narrows the gap."], "structure": {"cell": {"a": 5.66, "b": 11.8, "c": 4.984}, "sites": [["Bi", "4c", 0.25, 0, 0.2209], ["Ta", "4d", 0.6363, 0.25, 0.25], ["O", "8e", 0.0848, 0.0977, 0.9123], ["O", "8e", 0.1435, 0.6959, 0.0059]], "relaxed_in": "r²SCAN", "starting_structure": "a measured one from the Crystallography Open Database"}, "values": {"band_gap_by_QSGW_with_the_vertex_in_eV": 5.51, "least_direct_gap_by_QSGW_with_the_vertex_in_eV": 5.56}, "notes_on_the_results": {"notes": ["Band gap by QSGW with the vertex: 5.51 eV, indirect, from Γ to a point near k = (0.19, 0, 0). At their nearest, the two edges' k-points lie 0.21 Å⁻¹ apart. The least direct gap is 5.56 eV, at Γ. Other k-points, in another valley or along a flat band, lie so near an edge in energy that whether the gap is direct is too close to tell. Taken at face value, the valence band is 0.02 eV lower at a point near k = (0, 0, 0.29) than at Γ. Here k is in the reciprocal axes of the conventional cell.", "Between the two edge states HSE06 gives a gap of 4.46 eV, one step of GW from it gives 5.02, QSGW gives 5.82 and QSGW with the vertex gives 5.51.", "Spin–orbit coupling narrows r²SCAN's gap by 0.27 eV, which isn't included."], "on_the_method": {"uncertainty_of_the_calculation": {"band gap": "0.32 eV"}}}, "run_times": {"this_calculation": ["Our DFT code, G₀W₀@HSE06 quasiparticle energies with their ground state (24 atoms, 8 k-points, 860 bands, 100 eV screening cutoff): 3.5 h on 4 vCPUs (Intel Xeon).", "Our DFT code, G₀W₀@HSE06 quasiparticle energies with their ground state (24 atoms, 18 k-points, 860 bands, 100 eV screening cutoff): 16 min on 16 vCPUs (AMD EPYC).", "Our DFT code, G₀W₀@r²SCAN quasiparticle energies with their ground state, 2 runs (24 atoms, 2 k-points): 2.8 min (860 bands, 100 eV screening cutoff) and 7.0 min (961 bands, 105 eV screening cutoff) on 4 vCPUs (Intel Xeon).", "Our DFT code, G₀W₀@r²SCAN quasiparticle energies with their ground state, 2 runs (24 atoms, 2 k-points): 5.1 min (1,750 bands, 165 eV screening cutoff) and 21 min (3,317 bands, 260 eV screening cutoff) on 16 vCPUs (AMD EPYC).", "Our DFT code, r²SCAN single point with band energies, 2 runs (24 atoms, 24 k-points): 14 s (bands at 1 k-point) and 18 s (bands at 7 k-points) on 4 vCPUs.", "Our DFT code, r²SCAN+SOC single point with band energies (24 atoms, 24 k-points, with a search for the band edges over many further k-points): 8.2 min on 16 vCPUs (Intel Xeon)."]}}